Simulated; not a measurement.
{"property": "the formation energy and dipole of a step, from a vicinal face", "crystal": "fcc Rh", "terrace": "(110)", "step": "the step along [1-10]", "vicinal_face": "(5 5 -1)", "PBEsol_sizes_ang": {"terraces' width": 9.43, "step's period": 2.67, "step's height": 1.33}, "series": ["The step along [1-10] on Rh(110), by the terraces' width", "The step along [1-10] between (110) terraces, on the (5 5 -1) faces of fcc crystals, by the crystal"], "method": "Plane-wave PAW DFT in VASP 6.6.1, in r²SCAN+rVV10, PBEsol, RPBE and LDA, with the dataset Rh (made for PBE), a cutoff of 400 eV and 0.3 eV of first-order Methfessel–Paxton smearing, from which the energies are extrapolated to none. In rVV10, b is 11.95. PBEsol relaxed the atoms, keeping their symmetry, until no force passed 0.008 eV/Å, with rough real-space projectors and 33 k-points in the whole zone. Each method's energy is a single point on that structure, stretched to the method's own bulk lattice, on 156 k-points in PBEsol and as dense a mesh in the others. Each slab's energy includes a small correction for the truncation of its Ewald sum. The runs have no spin. There is no spin–orbit, zero-point or thermal term. No reconstruction was tried, though some real faces and edges have one.", "definitions": "A vicinal face is a regular staircase of terraces and steps, each one layer high. The step's energy is the face's energy less that of its terraces, for each period or length of step, so it includes the steps' interaction at this spacing. The terraces' part is read from a straight line through the energies of relaxed flat slabs of 6 to 19 layers, whose single points have 1080 k-points, at as many Rh atoms for the area projected on the terrace. That fit, and the mean that gives the terrace's work function, weight the thicker slabs more. The dipole is the fall in the work function from the flat terrace's, times the face's area for each period of step and the vacuum's permittivity, and is positive with its positive end outward. Each slab was cut from the bulk crystal with a centre of inversion, so that its two faces are alike, and no atom is held. Lengths are in Å, and atoms are listed from the outermost in. Neighbours are those within 3.20 Å as cut. An atom's move and the mean change in its distances to them are from the slab as cut. Its d centre is the mean energy of its filled d states, relative to the Fermi level.", "known_errors": "This method missed our check against 13 measured step energies, some of which are free energies at high temperature. r²SCAN+rVV10's median error was 17% (PBEsol 11%, LDA 14%, RPBE 41%), within our mark of 20%, but only 61% of clearly different pairs came in the right order, where we asked for 80%. Its eight values on Cu, Ag, Pt and Pb were all within 20%, and two on TiN(100) within 31%. On Nb(110) it was five times the measured value, whose surface probably held oxygen. Its dipoles were 28% under the measured one on Cu(111), and 76% under on Pt(111). In PBEsol tests, steps' energies on Cu(111), Cu(100), Ru(0001), Mo(110) and Ir(111) stayed within ±1.5% in slabs 16 to 24 Å thick. Al's were up to 17% higher at 18 Å than at 24 Å with a denser k-mesh and wider smearing, and their dipoles were up to 3.5 times as large, or of the other sign. From 24 to 36 Å, four of Al's then stayed within ±3%, though their dipoles still moved by 10 to 28%. One on Ir(110) varied by ±9% from 18 to 30 Å, one on Pb(100) by ±10% from 18 to 24 Å, and one on Pb(111) by ±13% from 18 to 36 Å. On wide terraces of Cu and Ag, a k-mesh 1.7 times as dense each way moved them by 1 to 3%. Relaxing in each method moved those on Cu, Ru, Mo and TiN(100) by at most 0.5%. None of 13 steps found a lower structure when shaken in a cell twice as long.", "step_energy_meV_per_period": {"r²SCAN+rVV10": 10, "PBEsol": -2, "RPBE": -7, "LDA": -2}, "step_energy_meV_per_ang": {"r²SCAN+rVV10": 3.6, "PBEsol": -0.7, "RPBE": -2.5, "LDA": -0.6}, "changes_in_PBEsol's_energy_per_period_in_numerical_checks": {"a slab about 13 Å thick in place of 18": "+22 meV", "a k-mesh about 1.25 times as coarse each way": "+0 meV", "the two flat slabs of the nearest thicknesses in place of the line through all": "+1 meV"}, "trial_with_spin": "In r²SCAN+rVV10, on the relaxation's k-mesh and begun with 1 μB on each transition-metal atom, the thinner slab kept up to 0.64 μB on an atom, and changed in energy by -14 meV for each period of step, with its terrace and all that lies beneath.", "vicinal_face's_surface_energy_J_per_m2": {"r²SCAN+rVV10": 2.983, "PBEsol": 2.847, "RPBE": 2.118, "LDA": 3.056}, "vicinal_face's_work_function_eV": {"r²SCAN+rVV10": 4.71, "PBEsol": 4.77, "RPBE": 4.49, "LDA": 5.04}, "step_dipole_debye_per_period": {"PBEsol": -0.057, "RPBE": -0.062, "LDA": -0.053}, "change_in_PBEsol's_dipole_on_the_thinner_slab": "-0.034 debye (60%)", "in_PBEsol": {"missing_neighbours_per_period_beyond_the_terraces'": 0.0, "estimate_from_the_terrace's_energy_and_square_roots_of_neighbour_counts_meV_per_period": -35, "fall_in_the_step's_energy_by_relaxation_meV_per_period": -8, "slab": {"face": "(5 5 -1)", "atoms": {"Rh": 34}, "thickness_in_the_terrace's_layers": 13.6, "cell_ang": [[2.669, 0.0, 0.0], [1.334, 9.529, 0.0], [0.0, 0.0, 29.4]], "upper_face's_atoms_that_lack_neighbours": ["Rh at 2.67 4.52 23.29; 7 neighbours; moved by +0.00 +0.04 -0.13; bonds -2.0%; d centre -2.36 eV", "Rh at 2.67 0.76 22.78; 7 neighbours; moved by +0.00 +0.01 -0.12; bonds -2.0%; d centre -2.37 eV", "Rh at 1.33 6.53 22.31; 9 neighbours; moved by +0.00 -0.01 -0.05; bonds -1.3%; d centre -2.68 eV", "Rh at 1.33 2.80 21.86; 11 neighbours; moved by +0.00 -0.01 +0.03; bonds -0.6%; d centre -3.01 eV", "Rh at 2.67 8.57 21.35; 11 neighbours; moved by +0.00 -0.02 +0.04; bonds -0.3%; d centre -2.96 eV"]}}, "terrace's_surface_energy_J_per_m2": {"r²SCAN+rVV10": 3.007, "PBEsol": 2.876, "RPBE": 2.143, "LDA": 3.087}, "terrace's_work_function_eV": {"r²SCAN+rVV10": 4.63, "PBEsol": 4.69, "RPBE": 4.4, "LDA": 4.96}, "bulk_lattices_ang": {"r²SCAN+rVV10": {"a": 3.795}, "PBEsol": {"a": 3.774}, "RPBE": {"a": 3.848}, "LDA": {"a": 3.754}}, "doubts": ["Some of these results are doubtful; see the notes after them."], "notes_on_the_results": {"doubts": ["A numerical check moves PBEsol's -2 meV by 22 meV, so the values may be off by about as much.", "In r²SCAN+rVV10, spin lowers the thinner slab by 14 meV for each period of step, so that method's values, which are without spin, aren't of its lowest state. The other methods weren't tried with spin.", "The thinner slab moves PBEsol's dipole of -0.057 debye by 0.034, so the dipoles are only rough."]}, "run_times": ["r²SCAN+rVV10 fit of a bulk lattice, in VASP (1 atoms): 94 s on 16 vCPUs (AMD EPYC).", "PBEsol fit of a bulk lattice, in VASP (1 atoms): 28 s on 16 vCPUs (Intel Xeon).", "RPBE fit of a bulk lattice, in VASP (1 atoms): 28 s on 16 vCPUs (AMD EPYC).", "LDA fit of a bulk lattice, in VASP (1 atoms): 46 s on 16 vCPUs (AMD EPYC).", "PBEsol relaxation of a slab, in VASP (34 atoms): 259 s on 32 vCPUs (AMD EPYC).", "r²SCAN+rVV10 single point of a slab, in VASP (34 atoms): 1,443 s on 32 vCPUs (AMD EPYC).", "PBEsol relaxation of a slab, in VASP, 15 runs (6 to 24 atoms): 149 to 2,265 s each on 16 vCPUs (AMD EPYC, Intel Xeon).", "r²SCAN+rVV10 single point of a slab, in VASP, 16 runs (6 to 24 atoms): 287 to 4,604 s each on 16 vCPUs (AMD EPYC, Intel Xeon).", "PBEsol single point of a slab, in VASP, 2 runs (34 atoms): 536 to 850 s each on 32 vCPUs (AMD EPYC).", "PBEsol single point of a slab, in VASP, 15 runs (6 to 24 atoms): 206 to 2,287 s each on 16 vCPUs (AMD EPYC, Intel Xeon).", "RPBE single point of a slab, in VASP (34 atoms): 825 s on 32 vCPUs (AMD EPYC).", "RPBE single point of a slab, in VASP, 14 runs (6 to 19 atoms): 170 to 1,682 s each on 16 vCPUs (AMD EPYC).", "LDA single point of a slab, in VASP (34 atoms): 771 s on 32 vCPUs (AMD EPYC).", "LDA single point of a slab, in VASP, 14 runs (6 to 19 atoms): 179 to 2,414 s each on 16 vCPUs (AMD EPYC, Intel Xeon)."]}